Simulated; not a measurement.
{"material": "amorphous Al₅₁Si₃₉K₁₀ oxide", "nominal_atomic_percent": {"Al": 19.65, "K": 3.85, "O": 61.46, "Si": 15.03}, "how_its_cells_were_made": "The learned potential PET-MAD-S 1.6 cooled 6 melts of about 102 atoms (starting temperature 3800 to 4300 K) at 84 to 94 K/ps, with its pressure corrected to DFT's, to 45% of their starting temperature, and then to 300 K in a few ps. VASP, in r²SCAN+rVV10 without spin, then relaxed each glass's atoms and volume at 0 K. Springs kept the hot anions from pairing. So fast a quench leaves more disorder than a real glass has, and the composition may really crystallise or unmix.", "cell": "Number 2 of 6. One cell's values scatter about the glass's.", "atoms_in_the_cell": {"Al": 20, "K": 4, "O": 62, "Si": 15}, "structure": {"method": "A learned potential's quench, last relaxed in r²SCAN+rVV10 by our DFT code.", "cubic_cell_side_angstrom": 11.319, "positions_angstrom": {"Al": [[1.1, 4.98, 9.05], [0.67, 10.93, 8.66], [5.56, 10.85, 0.19], [4.21, 4.12, 10.36], [4.33, 4.57, 2.37], [2.77, 7.64, 9.58], [3.63, 5.25, 7.53], [1.94, 2.15, 7.94], [10.12, 2.23, 7.95], [7.27, 8.42, 1.38], [5.52, 1.5, 3.01], [5.6, 5.34, 5.53], [5.45, 6.99, 2.98], [1.61, 3.96, 6.01], [5.37, 2.56, 8.63], [7.89, 11.21, 3.76], [6.89, 9.3, 5.48], [10.92, 7.13, 4.12], [0.55, 9.59, 10.95], [6.17, 2.51, 0.55]], "K": [[2.05, 1.14, 3.4], [8.95, 3.38, 4.77], [10.18, 6.2, 0.28], [2.86, 7.72, 5.19]], "O": [[9.36, 1.38, 6.62], [8.75, 6.23, 7.43], [2.66, 2.39, 6.28], [10.42, 10.41, 5.88], [1.48, 10.99, 10.26], [2.49, 5.39, 6.21], [0.73, 3.65, 4.53], [7.94, 8.0, 5.69], [10.69, 10.03, 9.58], [1.07, 3.98, 10.48], [3.91, 11.18, 11.13], [5.38, 8.99, 6.28], [2.6, 5.94, 8.97], [8.74, 10.46, 7.95], [3.24, 4.2, 0.54], [1.24, 3.74, 7.78], [10.34, 8.42, 7.57], [4.91, 6.43, 6.88], [9.32, 10.68, 2.97], [0.39, 1.26, 8.07], [2.12, 1.82, 0.41], [0.85, 3.73, 1.81], [10.96, 5.86, 8.89], [7.03, 2.96, 8.7], [5.03, 5.58, 3.89], [5.38, 5.38, 10.41], [1.16, 9.91, 7.35], [9.95, 3.88, 7.38], [4.54, 2.0, 4.45], [11.25, 9.93, 1.18], [4.78, 3.98, 6.2], [5.84, 9.55, 1.42], [6.59, 9.9, 3.81], [4.05, 3.87, 8.61], [2.9, 1.45, 9.18], [7.66, 3.15, 0.02], [5.34, 3.14, 2.04], [8.79, 9.04, 0.98], [3.56, 8.3, 8.14], [7.29, 5.41, 5.46], [0.42, 8.17, 5.32], [5.0, 1.61, 7.19], [6.63, 7.58, 11.17], [6.48, 10.07, 10.24], [4.49, 8.43, 3.33], [4.88, 6.16, 1.49], [8.76, 4.75, 9.62], [7.16, 1.41, 3.59], [6.14, 0.88, 1.13], [7.07, 7.34, 2.66], [6.18, 7.96, 8.59], [10.32, 8.17, 2.89], [4.03, 7.68, 10.8], [8.53, 8.41, 9.59], [5.06, 2.56, 10.46], [4.47, 11.23, 2.97], [1.33, 8.19, 10.37], [9.74, 6.17, 4.94], [0.71, 6.01, 3.3], [2.86, 4.35, 3.22], [9.4, 2.19, 9.52], [7.87, 10.81, 5.55]], "Si": [[11.31, 9.17, 6.48], [1.26, 4.51, 3.23], [9.54, 9.26, 8.69], [9.61, 5.19, 8.29], [4.99, 8.01, 7.49], [8.18, 3.22, 9.82], [9.13, 11.14, 6.52], [6.93, 8.61, 9.83], [2.71, 0.74, 10.62], [1.77, 3.43, 0.49], [4.34, 2.42, 5.96], [5.16, 6.69, 11.26], [8.45, 6.48, 5.85], [9.94, 9.48, 2.06], [5.2, 9.82, 2.93]]}}, "density": {"method": "The volume that VASP's r²SCAN+rVV10 gave after the learned potential's quench.", "known_error": "It was 4% from the measured density (root mean square) in 45 oxide glasses and dense films.", "g_per_cm3": 2.42}, "thermal_conductivity": {"method": "Calculated by the harmonic theory of Allen and Feldman, in r²SCAN+rVV10 without spin, by our plane-wave PAW DFT code. That relaxed the cell's atoms again at its volume, to 0.003 eV/Å, and found its force constants by perturbation theory, at 500 eV and Γ. They were interpolated to 4×4×4 wavevectors, with the long-ranged forces of the Born charges. A mode's diffusivity sums its couplings to the others by the heat flux, and we gave that sum's delta function a Gaussian's standard deviation of 1.4 meV, which is four spacings of the lower half of the modes. The modes have Bose–Einstein statistics, and the structure is frozen at every temperature. Anharmonicity, the long free paths of sound waves, any electrons' heat and a film's interfaces are left out.", "known_error": "It usually reads low, and it failed its check on films. For about 55 bulk oxide glasses at room temperature, it gave a median 0.8 of the measured value, and 0.65 to 1.1 for eight in ten. About a quarter of those were measured as diffusivities, which we multiplied by our own heat capacities. For 19 oxide and nitride films the median was 0.8 too, but that range was 0.5 to 1.6, and it predicted the changes between one laboratory's films no better than assuming none. In–Zn and In–Ga–Zn oxides read 0.45 to 0.75, and no oxide of Hf or Zr could be checked. Other temperatures are nearly unchecked, and the cold values can be much lower still, as Si₃N₄'s was at 100 K.", "at_300_k_w_per_m_k": 0.848, "along_x_y_and_z_at_300_k_w_per_m_k": [0.781, 0.804, 0.959], "by_temperature_w_per_m_k": {"100 K": 0.408, "150 K": 0.577, "200 K": 0.697, "250 K": 0.784, "300 K": 0.848, "400 K": 0.934, "500 K": 0.985, "600 K": 1.02}}, "dielectric_response": {"method": "Perturbation theory in r²SCAN+rVV10 by our DFT code, on a shifted 2×2×2 mesh, with the ions' part from the harmonic modes at Γ. One soft mode can dominate that part in a cell.", "known_error": "These weren't themselves checked against measurements. In 356 oxide cells both constants were a median 2% above those of a method in VASP, whose static constant erred by about 25% against measured oxides. That one was 1.6 to 1.8 times too high for five of nine films with much La or Zr, and only 0.4 to 0.6 of the four highest measured constants, those of Nb₂O₅, SrTa₂O₆, LaLuO₃ and a bismuth borate.", "electronic_dielectric_constant": 2.29, "static_dielectric_constant": 6.32, "mean_born_charges_e": {"Al": 2.59, "K": 1.2, "O": -1.65, "Si": 3.04}}, "run_times": ["r²SCAN+rVV10 relaxation, perturbation theory with a field and Allen–Feldman sums in our DFT code (101 atoms): 406 s on 16 vCPUs (AMD EPYC)."]}